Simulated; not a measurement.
{"formula": "ZrSe2", "space_group": "P-3m1", "property": "point defect", "of": {"defect": "Sc on Zr's site"}, "method": {"name": "HSE06 supercell at one k-point, with the atoms held where r²SCAN+rVV10 left them after a search in PBEsol, and corrected for its size", "program": "VASP 6.6.1, with our DFT code for the band gap and the permittivities, and pydefect 0.10.1 for the correction", "known_error": "Only two deep acceptors' levels were checked, which were 0.06 and 0.13 eV deeper than measured."}, "notes": ["Charges from +1 to −1 were calculated, in a supercell of 54 atoms whose images lie 11.4 Å apart. There, at one mean-value k-point, away from Γ, VASP relaxed seven defect structures with PBEsol, and then, with r²SCAN+rVV10, the best at each charge that the defect held. A relaxation stops, often at its first step in the second functional, once it is predicted to gain under 4 meV more in the first or 8 meV in the second, and that gain is counted. One that runs out of steps may have up to 50 meV left. The size correction (after Kumagai and Oba) uses a static permittivity of 7 to 58 by axis.", "Where Sc has a partly filled d or f shell, its levels are less sure, since its structures and spins are r²SCAN's, and a hybrid too can misplace such a shell.", "Only the nearest neighbours are listed, so longer bonds may be left out.", "A shallow level's depth isn't the hybrid's own, since the model takes its mass and permittivity from the study in r²SCAN."], "caution": "Some of these results are doubtful; see the notes after them.", "structure": {"cell": {"a": 3.788, "c": 6.183}, "sites": [["Zr", "1a", 0, 0, 0], ["Se", "2d", "1/3", "2/3", 0.2537]], "relaxed_in": "r²SCAN+rVV10", "starting_structure": "a calculated one from the Materials Project"}, "values": {"host_band_gap_eV": 0.96, "stable_charges": [0, -1], "transition_levels": [{"charges": "0/-1", "above_valence_band_eV": 0.0, "below_conduction_band_eV": 0.96, "kind": "shallow acceptor"}]}, "ground_state": {"method": "r²SCAN+rVV10", "program": "our DFT code", "energy_above_hull_meV_per_atom": 0, "magnetic_order": "none"}, "notes_on_the_results": {"notes": ["VASP then ran HSE06 on two of the defect's structures and on the perfect cell, with the atoms held. Those are the states that were stable in r²SCAN or might become so, and the hybrid hasn't tested any other charge. The valence-band top is the perfect cell's highest level, moved by r²SCAN's step from its k-point to the true top, and the gap of 1.0 eV is HSE06's by our DFT code.", "As the Fermi level rises through the gap, the defect's charge goes from 0 to −1. (0/−1) is shallow: no deeper state of its hole was found, and a hydrogen-like model with a calculated band mass of 0.46 free-electron masses binds it by under 0.01 eV. No positive state was found to be stable in the gap.", "Counting from the valence-band top, the study from r²SCAN+rVV10's energies, in the same gap, has (0/−1) shallow, under 0.01 eV from the valence-band top by a hydrogen-like model.", "At a charge of −1, it has 6 Se at 2.70 Å, where Zr had 6 Se at 2.69 Å.", "In HSE06 some of the charge is in a band at a charge of 0, so that state is left out.", "These further numbers aren't settled. A state at a charge of 0 isn't counted, since some of the charge is in a band. If it is counted, then by HSE06's own states, at 0 and −1, (0/−1) lies 0.07 eV inside the valence band. The energy of so spread a hole depends on the cell. At its one k-point, the perfect crystal's highest filled level lies 0.25 eV below the valence-band top, and the hole gains up to 0.09 eV by exchange with itself.", "The remaining notes are on the crystal's structure and ground state.", "At its size, the gap in r²SCAN+rVV10 is typically 20 to 40% too narrow, by our tests, and can be under half the real one."]}, "run_times": {"this_property": ["Our DFT code, r²SCAN single point, 2 runs (3 atoms): 5 s (144 k-points) and 7 s (576 k-points) on 4 vCPUs (Intel Xeon).", "Our DFT code, r²SCAN single point with band energies, 4 runs (3 atoms): from 4 s (320 k-points, bands at 12 k-points) to 9 s (320 k-points, bands at 33 k-points) on 4 vCPUs, summing to 25 s.", "Our DFT code, HSE06 single point with band energies (3 atoms, 240 k-points, bands at 3 k-points): 26 s on 16 vCPUs (AMD EPYC).", "Our DFT code, r²SCAN DFPT Γ-point phonons, permittivity and Born charges with their ground state (3 atoms, 320 k-points, 1,352-point k-mesh for the density and further k-points of its own for the field's response): 45 s on 4 vCPUs (AMD EPYC).", "pydefect, finite-size charge corrections, 10 runs: 2 to 3 s each on 4 vCPUs, summing to 28 s.", "Its runs, timed or not, include those on the perfect crystal, and the semilocal search for the defect's structures."]}}